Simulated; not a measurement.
{"formula": "ZnCo2O4", "space_group": "Fd-3m", "property": "the electronic and static permittivities, Born charges and optical vibrations at Γ", "method": {"name": "the dielectric response, starting from the crystal as relaxed in r²SCAN+D4", "program": "our DFT code", "run_in": "r²SCAN+D4", "as_run": ["Our DFT code calculated the response to a field by perturbation theory in r²SCAN, and the vibrations at Γ from displacements in r²SCAN+D4, for the relaxed crystal."], "by_quantity": ["birefringence: r²SCAN, of the electrons alone, at long wavelengths; in size", "electronic permittivity: r²SCAN", "refractive index: r²SCAN, of the electrons alone, at long wavelengths"], "in_general": "Perturbation theory gives the electronic permittivity and, except in most magnets, the Born charges. Where it can't take the ground state's functional, another stands in. Harmonic vibrations give the ions' part. Against measurements, r²SCAN's electronic permittivity was typically 5% off (HSE06's 2%), at worst 31% high or 66% low, and the top frequency 3%. Across 120 crystals, r²SCAN's static permittivity was typically 4% off below 20, and 21% above. Our DFT code gives the electrons' response and force constants. A repeat uses VASP. Our own scripts take slopes where runs give only forces or Berry phases, impose symmetry and sum rules, find the modes, and apply Gonze and Lee's formulas."}, "notes": ["Our DFT code calculated the response to a field by perturbation theory in r²SCAN, and the vibrations at Γ from displacements in r²SCAN+D4, for the relaxed crystal."], "structure": {"origin_choice": 2, "cell": {"a": 8.043}, "sites": [["Zn", "8a", 0.125, 0.125, 0.125], ["Co", "16d", 0.5, 0.5, 0.5], ["O", "32e", 0.264, 0.264, 0.264]], "relaxed_in": "r²SCAN+D4", "starting_structure": "a calculated one from the Materials Project"}, "values": {"electronic_permittivity": "6.81 (in r²SCAN)", "static_permittivity": 9.8, "refractive_index": "2.61 (in r²SCAN)", "birefringence": "0 (in r²SCAN)", "lowest_optical_vibration_at_Γ_in_cm⁻¹": 185, "highest_vibration_at_Γ_without_the_longitudinal_shift_in_cm⁻¹": 730, "highest_vibration_at_Γ_with_the_longitudinal_shift_in_cm⁻¹": 730}, "notes_on_the_results": {"notes": ["Electronic permittivity ε∞, with the ions held: 6.81. Well below the gap and above the vibrations, the mean gives a refractive index of 2.610.", "Born charges in e, as means over directions: Zn +2.24, Co +2.30 (principal values +1.66, +1.66 and +3.57), O −1.71.", "Static permittivity, with the ions free and the cell held: 9.76. Of the 2.95 that the ions add to the mean, 1.65 comes from the vibration at 584 cm⁻¹ (kinetic energy 70% O and 30% Co), 0.81 from that at 205 cm⁻¹ (64% Zn, 26% Co and 11% O) and 0.32 from that at 670 cm⁻¹ (85% O and 13% Co). The polar vibrations' mean frequency, weighted by what each adds and taken over inverse squares, is 337 cm⁻¹.", "Optical vibrations at Γ, without the longitudinal shift, in cm⁻¹: 185 (×3), 205* (×3), 246 (×3), 377 (×2), 398* (×3), 471 (×3), 488, 501 (×2), 534 (×3), 537 (×2), 538 (×3), 584* (×3), 639 (×3), 670* (×3), 706, 730. Those marked * are infrared-active. The lowest one's kinetic energy is 94% Zn, and the highest one's 100% O. With the field that a long polar wave brings, the polar vibrations reach 705 cm⁻¹ at most, so the highest frequency is still the 730 of one that isn't polar."]}, "run_times": {"this_calculation": ["Our DFT code, r²SCAN+D4 finite-difference Γ-point phonons with their ground state (14 atoms, 5×5×5 k-mesh): 16 s on 16 vCPUs (AMD EPYC).", "Our DFT code, r²SCAN DFPT permittivity and Born charges with their ground state (14 atoms, 5×5×5 k-mesh, further k-points of its own for the field's response): 8 s on 16 vCPUs (Intel Xeon).", "Together these used 6.4 vCPU-minutes."]}}